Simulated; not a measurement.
{"formula": "Ca6AsN2Br3", "space_group": "C2/m", "property": "band gap", "method": {"name": "HSE06, without phonons or spin–orbit coupling, but for the values that name the coupling", "program": "dft", "known_error": "In our tests on 150 semiconductors to which it gave 1 to 4 eV, HSE06 missed the measured gap by 0.3 eV on average, and was up to about 1 eV too narrow in ionic ones."}, "notes": ["Coordinates of k are in the reciprocal axes of the conventional cell."], "structure": {"cell": {"a": 6.742, "b": 11.673, "c": 7.339, "beta": 107.87}, "sites": [["Ca", "4i", 0.3093, 0, 0.8156], ["Ca", "8j", 0.2472, 0.1855, 0.1849], ["As", "2a", 0, 0, 0], ["N", "4g", 0, 0.3334, 0], ["Br", "2d", 0, 0.5, 0.5], ["Br", "4h", 0, 0.1638, 0.5]], "relaxed_in": "r²SCAN", "starting_structure": "a calculated one from the Alexandria database"}, "values": {"band_gap_eV": 2.91, "gap_type": "direct", "valence_top_at": "zone-boundary point k = (0, 1, 0)", "conduction_bottom_at": "zone-boundary point k = (0, 1, 0)", "least_direct_gap_eV": 2.91, "band_gap_with_spin_orbit_eV": 2.9}, "ground_state": {"method": "r²SCAN", "program": "dft", "energy_above_hull_meV_per_atom": 44, "band_gap_eV": 2.34, "magnetic_order": "none"}, "notes_on_the_results": {"notes": ["The conduction bands are as low at the zone-boundary point k = (0.5, 0.5, −0.5), to within 0.01 eV.", "The gap with spin–orbit coupling is HSE06's, less the 0.01 eV that the coupling takes from the gap in r²SCAN on this structure."]}, "run_times": {"this_property": ["HSE06 single point with band energies (12 atoms, 36 k-points, bands at 4 k-points): 23 s on 16 vCPUs (Intel Xeon).", "r²SCAN+SOC single point with band energies (12 atoms, 32 k-points, with a search for the band edges over many further k-points): 28 s on 16 vCPUs (Intel Xeon).", "Together these used 14 vCPU-minutes.", "Of these, the runs added for a study of the band edges with spin–orbit coupling (methods run: r²SCAN+SOC) used 7.5 vCPU-minutes.", "A calculation may also rest on runs that weren't added for it."]}}